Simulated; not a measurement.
{"formula": "Zr4Rh3Cu", "space_group": "Pmmm", "property": "Bader charges", "method": {"name": "r²SCAN, with Bader's analysis of the density", "program": "our DFT code", "known_error": "In our tests on over 100 crystals, our DFT code's and VASP's mean charges of an element differed by 0.01 e in the median, and by about 0.3 e at most, in perchlorates, where our DFT code's match a calculation with all the electrons."}, "notes": ["Sites are numbered by element in the order of the structure's list, and are given only where an element's atoms differ by 0.05 e or more.", "A Bader charge is not an oxidation state: in a salt it's usually smaller, and in an alloy it also counts how the atoms share the space.", "Our own script averages the atoms' charges, and gives any maximum of the density on a bond between two like atoms of a non-metal or metalloid to those atoms.", "Electrons between the atoms, as in an electride, count as an atom's unless the density has a maximum there."], "structure": {"cell": {"a": 3.319, "b": 4.58, "c": 9.241}, "sites": [["Zr", "1a", 0, 0, 0], ["Zr", "1c", 0, 0, 0.5], ["Zr", "2r", 0, 0.5, 0.2529], ["Rh", "1f", 0.5, 0.5, 0], ["Rh", "2s", 0.5, 0, 0.246], ["Cu", "1h", 0.5, 0.5, 0.5]], "relaxed_in": "r²SCAN", "starting_structure": "a calculated one from the Alexandria database"}, "values": {"mean_charges_e": {"Zr": 1.52, "Rh": -1.65, "Cu": -1.1}, "charges_of_unlike_sites_e": {"Zr1": 1.59, "Zr2": 1.44, "Zr3": 1.51, "Rh1": -1.56, "Rh2": -1.7}, "mean_basin_volumes_Å3": {"Zr": 14.0, "Rh": 22.2, "Cu": 17.9}}, "ground_state": {"method": "r²SCAN", "program": "our DFT code", "energy_above_hull_meV_per_atom": 60, "magnetic_order": "none"}, "run_times": {"this_property": ["Our DFT code, r²SCAN single point with Bader charges (8 atoms, 616 k-points): 34 s on 4 vCPUs (AMD EPYC)."]}}